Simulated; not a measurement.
{"formula": "Sr6BiO8", "space_group": "Fm-3m", "property": "Bader charges", "method": {"name": "r²SCAN, with Bader's analysis of the density", "program": "our DFT code", "known_error": "In our tests on over 100 crystals, our DFT code's and VASP's mean charges of an element differed by 0.01 e in the median, and by about 0.3 e at most, in perchlorates, where our DFT code's match a calculation with all the electrons."}, "notes": ["Sites are numbered by element in the order of the structure's list, and are given only where an element's atoms differ by 0.05 e or more.", "A Bader charge is not an oxidation state: in a salt it's usually smaller, and in an alloy it also counts how the atoms share the space.", "Our own script averages the atoms' charges, and gives any maximum of the density on a bond between two like atoms of a non-metal or metalloid to those atoms.", "Electrons between the atoms, as in an electride, count as an atom's unless the density has a maximum there.", "The values leave out spin–orbit coupling.", "The remaining notes are on the crystal's structure and ground state.", "Without a U, r²SCAN can turn an insulating oxide or halide with moments into a metal.", "r²SCAN can give a metal moments that are too large, or that the real one lacks, and can choose the wrong order."], "caution": "The crystal's structure or ground state is in some doubt; see the notes after the results.", "values": {"mean_charges_e": {"Sr": 1.56, "Bi": 2.02, "O": -1.42}, "charges_of_unlike_sites_e": {"O1": -1.53, "O2": -1.39}, "mean_basin_volumes_Å3": {"Sr": 17.5, "Bi": 15.6, "O": 18.2}}, "structure": {"cell": {"a": 10.247}, "sites": [["Sr", "24d", 0, 0.25, 0.25], ["Bi", "4a", 0, 0, 0], ["O", "8c", 0.25, 0.25, 0.25], ["O", "24e", 0.2218, 0, 0]], "relaxed_in": "r²SCAN", "starting_structure": "a calculated one from the Alexandria database"}, "ground_state": {"method": "r²SCAN", "program": "our DFT code", "energy_above_hull_meV_per_atom": 34, "magnetic_order": "ferromagnetic", "kind_of_order_is_decided_in_this_method": false}, "notes_on_the_results": {"notes": ["The remaining notes are on the crystal's structure and ground state.", "The magnetic order is undecided, since the lowest states are too close to rank with confidence.", "The ground state's Fermi level lies about 1.0 eV above a gap of about 1.0 eV, with 1 electron between them for every 15 atoms, and about 0.5 eV below a gap of about 2.3 eV, with 1 hole between them for every 15 atoms.", "By the formula's charges, its Bi has a partly filled s shell, so in the real crystal those ions may split into two valences, and have no moments. In our tests the lowest forms of BaBiO₃, SrBiO₃ and BiO₂ had two Bi sites and no moments."]}, "run_times": {"this_property": ["Our DFT code, r²SCAN single point with Bader charges (15 atoms, 7×7×7 k-mesh, spin-polarised): 49 s on 4 vCPUs (AMD EPYC)."]}}